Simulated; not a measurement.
{"material": "amorphous Al₅₆Mg₃₃Ti₁₁ oxide", "family": "amorphous high-κ oxides", "design": {"base": "Al", "second": "Ti", "second_percent": 11, "third": "Mg", "third_percent": 33, "fourth": null, "fourth_percent": 0, "nitrogen": 0}, "nominal_atomic_percent": {"Al": 23.43, "Mg": 13.81, "O": 58.16, "Ti": 4.6}, "method": "One cell of this glass, which learned potentials quenched from the melt and DFT then relaxed. One cell's values scatter about the glass's. Springs kept the hot anions from pairing. So fast a quench leaves more disorder than a real glass has, and the composition may really crystallise or unmix. VASP then calculated the cells in r²SCAN+rVV10 at one k-point, without spin. A cell counts as relaxed if no force is over 0.15 eV/Å. A learned potential proposes how the ions follow a strain or a field, and directions in which it slides are pinned. That can leave one cell's modulus a fifth too high. The moduli are Voigt's averages, an upper bound. Neighbours are counted within 1.32 times the cation's usual distance to its three nearest anions, and their means are over the cations. The mean bond length averages each kind of bond's median. The formation energy is from the elements' crystals and molecules, whose runs had their own cutoff and k-meshes, with no correction. The electrons' responses are plain r²SCAN's. The spectrum is of independent electrons on a finer mesh, with the empty bands raised by HSE06's shift. Tauc's line is fitted where α is 30,000 to 200,000 per cm, and no gap is given where it ends well below the cells' lowest transitions. The index is at 633 nm, from ε∞ in a finite field, with that spectrum's dispersion.", "check_against_measurements": {"summary": "Against measurements on dense films and bulk glasses of oxides and oxynitrides, this method's mean error, and its root-mean-square error in a change, were: density 1% low and 5% (45 cases); Young's modulus 18% low and 21% (29 cases); index 1% high and 3% (34 cases); dielectric constant κ 3% low and 37% (76 cases); Tauc gap 13% low and 23% (31 cases, and 1 with no value). Over amorphous materials of all sorts, they were 1% high and 2% for 50 bond lengths, and 1% high and 13% for 53 coordination numbers. No formation energy or thermal conductivity was compared.", "properties": {"density": {"bar": "met", "least_change_taken_as_resolved": "12%"}, "Young's modulus": {"bar": "missed, with an error in a change of 21% (23% among films), against a bar of 11% and 64% for predicting no change", "least_change_taken_as_resolved": "26%"}, "refractive index": {"bar": "missed, with an error in a change of 4.1% among films, against a bar of 3.5% and 19% for predicting no change", "least_change_taken_as_resolved": "7%"}, "dielectric constant κ": {"bar": "missed, with an error in a change of 37% (45% among films), against a bar of 15% and 90% for predicting no change", "least_change_taken_as_resolved": "57%"}, "Tauc gap": {"bar": "missed, with an error in a change of 23%, against a bar of 9% and 39% for predicting no change", "least_change_taken_as_resolved": "26%"}, "mean bond length": {"bar": "missed, with an error in a change of 2.7% among films, against a bar of 2% and 22% for predicting no change", "least_change_taken_as_resolved": "4%"}, "mean coordination number": {"bar": "missed, with an error in a change of 13% (15% among films), against a bar of 10% and 69% for predicting no change", "least_change_taken_as_resolved": "17%"}}}, "atoms_in_the_cell": {"Al": 22, "Mg": 14, "O": 57, "Ti": 5}, "density_g_per_cm3": 3.235, "youngs_modulus_gpa": 140.123, "mean_coordination": 4.854, "mean_bond_length_angstrom": 1.905, "formation_energy_ev_per_atom": -3.145, "bulk_modulus_gpa": 111.35, "shear_modulus_gpa": 54.3, "failures": [], "structure_from_the_learned_potential": {"cubic_cell_side_angstrom": 10.236, "positions_angstrom": {"Al": [[8.981, 0.8, 0.855], [9.343, 1.145, 8.134], [0.943, 4.091, 3.881], [1.429, 1.638, 2.364], [10.211, 5.622, 8.789], [0.587, 6.752, 4.642], [4.879, 2.848, 4.188], [2.355, 8.859, 5.875], [5.775, 8.446, 1.836], [5.089, 1.026, 6.263], [4.612, 2.556, 8.699], [5.358, 4.93, 6.612], [7.926, 7.757, 4.154], [5.283, 6.078, 3.725], [7.108, 2.757, 6.604], [3.12, 5.251, 9.161], [2.102, 1.622, 5.135], [2.747, 4.499, 6.117], [10.027, 8.432, 7.405], [10.047, 3.546, 6.351], [7.173, 9.497, 6.744], [2.288, 0.398, 8.035]], "Mg": [[0.654, 9.381, 3.485], [8.121, 6.153, 6.716], [9.441, 3.852, 1.09], [8.575, 7.765, 0.027], [5.196, 7.876, 6.463], [1.449, 2.795, 9.806], [2.978, 8.2, 2.371], [3.769, 0.713, 0.886], [2.71, 7.8, 8.755], [4.588, 9.844, 3.952], [3.518, 3.776, 1.776], [7.615, 0.24, 3.643], [6.561, 0.127, 9.265], [8.164, 4.73, 4.137]], "O": [[5.347, 3.98, 0.636], [8.865, 2.406, 6.985], [6.258, 6.177, 7.694], [2.925, 8.822, 4.247], [7.135, 4.472, 5.859], [5.003, 6.339, 5.359], [7.548, 1.048, 1.874], [7.581, 3.819, 1.857], [1.582, 3.08, 6.18], [9.876, 6.356, 0.38], [5.071, 1.988, 2.535], [5.367, 1.515, 10.055], [7.033, 6.155, 3.246], [7.073, 6.188, 0.185], [6.222, 8.76, 8.109], [4.253, 3.809, 5.526], [1.087, 8.978, 8.446], [3.208, 3.475, 9.152], [1.868, 0.275, 6.312], [3.888, 1.343, 4.832], [8.92, 9.828, 7.286], [9.792, 5.064, 7.117], [2.256, 3.031, 3.459], [10.147, 1.984, 1.427], [9.128, 7.193, 8.301], [9.123, 6.418, 4.618], [10.202, 4.021, 9.587], [3.671, 5.267, 7.39], [7.495, 7.948, 5.892], [1.654, 6.126, 8.687], [4.838, 6.93, 2.209], [1.704, 10.089, 1.859], [9.013, 9.14, 3.79], [0.307, 4.806, 2.427], [2.543, 5.216, 0.831], [6.657, 0.983, 7.304], [1.684, 5.379, 4.927], [4.989, 4.433, 3.143], [5.797, 3.4, 7.701], [9.627, 9.413, 0.552], [6.314, 2.049, 5.058], [5.613, 9.685, 5.653], [2.561, 2.192, 1.108], [8.273, 1.176, 9.541], [6.683, 8.653, 0.335], [9.682, 3.585, 4.626], [3.923, 1.291, 7.625], [2.897, 10.066, 9.625], [0.938, 1.008, 3.972], [0.812, 1.309, 8.657], [4.42, 9.529, 1.981], [6.546, 8.811, 3.362], [4.277, 6.731, 9.498], [1.127, 7.335, 3.014], [0.756, 8.008, 5.895], [3.451, 8.436, 7.109], [2.001, 7.825, 0.608]], "Ti": [[6.282, 2.343, 1.303], [1.09, 6.19, 1.403], [6.362, 5.202, 1.515], [1.267, 9.396, 0.178], [5.968, 7.173, 9.161]]}}, "structure_relaxed_by_dft": {"cubic_cell_side_angstrom": 10.229, "positions_angstrom": {"Al": [[8.962, 0.799, 0.852], [9.334, 1.15, 8.121], [0.946, 4.089, 3.867], [1.422, 1.636, 2.36], [10.196, 5.624, 8.79], [0.59, 6.748, 4.636], [4.866, 2.846, 4.186], [2.362, 8.849, 5.872], [5.775, 8.445, 1.834], [5.08, 1.026, 6.257], [4.605, 2.558, 8.689], [5.352, 4.923, 6.606], [7.92, 7.746, 4.152], [5.282, 6.072, 3.725], [7.1, 2.754, 6.602], [3.124, 5.25, 9.162], [2.097, 1.619, 5.132], [2.745, 4.501, 6.115], [10.017, 8.429, 7.394], [10.043, 3.547, 6.352], [7.166, 9.494, 6.738], [2.283, 0.406, 8.027]], "Mg": [[0.669, 9.369, 3.482], [8.113, 6.146, 6.707], [9.427, 3.844, 1.099], [8.57, 7.775, 0.027], [5.199, 7.863, 6.467], [1.446, 2.798, 9.792], [2.987, 8.175, 2.37], [3.766, 0.709, 0.882], [2.711, 7.797, 8.757], [4.592, 9.834, 3.949], [3.517, 3.758, 1.776], [7.629, 0.226, 3.623], [6.551, 0.129, 9.254], [8.163, 4.723, 4.137]], "O": [[5.335, 3.977, 0.636], [8.853, 2.412, 6.979], [6.254, 6.173, 7.684], [2.92, 8.821, 4.24], [7.127, 4.47, 5.855], [5.002, 6.334, 5.358], [7.524, 1.041, 1.864], [7.568, 3.809, 1.854], [1.584, 3.077, 6.18], [9.864, 6.372, 0.377], [5.046, 1.995, 2.527], [5.358, 1.523, 10.042], [7.037, 6.153, 3.244], [7.075, 6.182, 0.185], [6.218, 8.748, 8.106], [4.245, 3.81, 5.521], [1.082, 8.974, 8.446], [3.207, 3.476, 9.154], [1.873, 0.268, 6.305], [3.879, 1.343, 4.83], [8.917, 9.828, 7.269], [9.783, 5.064, 7.121], [2.256, 3.023, 3.451], [10.127, 1.977, 1.432], [9.116, 7.194, 8.295], [9.119, 6.41, 4.626], [10.195, 4.026, 9.596], [3.666, 5.27, 7.39], [7.487, 7.943, 5.889], [1.65, 6.126, 8.714], [4.842, 6.922, 2.206], [1.705, 10.079, 1.856], [9.02, 9.112, 3.766], [0.304, 4.804, 2.416], [2.565, 5.211, 0.844], [6.646, 0.982, 7.303], [1.686, 5.373, 4.919], [4.998, 4.426, 3.143], [5.79, 3.402, 7.697], [9.618, 9.412, 0.551], [6.298, 2.052, 5.057], [5.599, 9.672, 5.658], [2.55, 2.185, 1.097], [8.266, 1.177, 9.529], [6.685, 8.654, 0.336], [9.684, 3.591, 4.627], [3.916, 1.288, 7.624], [2.888, 10.056, 9.619], [0.937, 1.003, 3.966], [0.809, 1.325, 8.633], [4.415, 9.519, 1.976], [6.537, 8.804, 3.365], [4.28, 6.729, 9.496], [1.139, 7.32, 3.006], [0.762, 8.001, 5.895], [3.453, 8.419, 7.11], [2.019, 7.817, 0.61]], "Ti": [[6.264, 2.35, 1.301], [1.098, 6.185, 1.382], [6.351, 5.204, 1.511], [1.264, 9.38, 0.187], [5.973, 7.164, 9.152]]}}, "run_times": ["melt and quench on the learned potential PET-MAD-S 1.6 (with VASP's single points, to correct its pressure), 6 runs (98 to 103 atoms): 5,721 to 6,463 s each on 4 vCPUs (AMD EPYC).", "r²SCAN+rVV10 relaxation in VASP, 6 runs (98 to 103 atoms): 237 to 446 s each on 16 vCPUs (AMD EPYC, Intel Xeon).", "r²SCAN response to a field in VASP, 4 runs (100 to 103 atoms): 736 to 1,555 s each on 16 vCPUs (AMD EPYC).", "r²SCAN+rVV10 force constants in VASP, 4 runs (100 to 103 atoms): 688 to 989 s each on 16 vCPUs (AMD EPYC, Intel Xeon).", "r²SCAN+rVV10 elastic constants in VASP, 6 runs (98 to 103 atoms): 635 to 1,391 s each on 16 vCPUs (AMD EPYC, Intel Xeon).", "HSE06 levels in VASP, 4 runs (100 to 103 atoms): 96 to 158 s each on 16 vCPUs (AMD EPYC, Intel Xeon).", "r²SCAN optical spectrum in VASP, 4 runs (100 to 103 atoms): 288 to 811 s each on 16 vCPUs (AMD EPYC, Intel Xeon)."]}